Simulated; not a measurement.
{"formula": "AgZnGaS3", "space_group": "Cm", "property": "point defect", "of": {"defect": "Ag vacancy"}, "method": {"name": "HSE06 supercell at one k-point, with the atoms held where r²SCAN left them after a search in PBEsol, and corrected for its size", "program": "VASP 6.6.1, with our DFT code for the band gap and the permittivities, and pydefect 0.10.1 for the correction"}, "notes": ["Charges from +1 to −1 were calculated, in a supercell of 48 atoms whose images lie 9.5 Å apart. There, at one mean-value k-point, away from Γ, VASP relaxed seven defect structures with PBEsol, and then, with r²SCAN, the best at each charge that the defect held. A relaxation stops, often at its first step in the second functional, once it is predicted to gain under 4 meV more in the first or 8 meV in the second, and that gain is counted. One that runs out of steps may have up to 50 meV left. The size correction (after Kumagai and Oba) uses a static permittivity of 8.6 to 9.4 by axis.", "The remaining notes are on the crystal's structure and ground state.", "r²SCAN puts Cu's and Ag's filled d levels too high, so such a compound's gap is typically 0.6 to 1.1 eV too narrow, and can close."], "caution": "Some of these results are doubtful; see the notes after them.", "values": {"host_band_gap_eV": 1.93, "stable_charges": [1, -1], "further_charges_may_be_stable": true, "transition_levels": [{"charges": "+1/-1", "above_valence_band_eV": 0.1, "below_conduction_band_eV": 1.83}]}, "structure": {"cell": {"a": 12.933, "b": 3.798, "c": 5.666, "beta": 115.86}, "sites": [["Ag", "2a", 0, 0, 0], ["Zn", "2a", 0.3326, 0, 0.3155], ["Ga", "2a", 0.6638, 0, 0.6643], ["S", "2a", 0.1777, 0, 0.4378], ["S", "2a", 0.4986, 0, 0.6981], ["S", "2a", 0.8182, 0, 0.0662]], "relaxed_in": "r²SCAN", "starting_structure": "a calculated one, made by putting other elements into a structure from the Materials Project or the Crystallography Open Database and relaxing it with the learned potential PET-OMat"}, "ground_state": {"method": "r²SCAN", "program": "our DFT code", "energy_above_hull_meV_per_atom": 22, "magnetic_order": "none"}, "notes_on_the_results": {"notes": ["VASP then ran HSE06 on four of the defect's structures and on the perfect cell, with the atoms held. Those are the states that were stable in r²SCAN or might become so, and the hybrid hasn't tested any other charge. The valence-band top is the perfect cell's highest level, moved by r²SCAN's step from its k-point to the true top, and the gap of 1.9 eV is HSE06's by our DFT code.", "As the Fermi level rises through the gap, the defect's charge goes from +1 to −1. (+1/−1) lies 0.10 eV above the valence-band top and 1.83 eV below the conduction-band bottom. It takes more than one electron at once, but there the charge 0 lies 0.02 eV higher, so near that a negative U isn't shown.", "Counting from the valence-band top, the study from r²SCAN's energies, in the same gap, has (0/−1) not settled.", "At a charge of −1, its 4 nearest S (at first 2.55 Å away) move about 0.1 Å inwards. At a charge of +1, its 4 nearest S (at first 2.55 Å away) move by 0.1 to 0.5 Å inwards, and two S have formed a bond of 2.13 Å.", "The level (+1/−1) lies so near the valence-band top that the charge +1 may not be stable."], "on_the_method": {"known_error": "This sort of defect wasn't checked systematically, but donors' levels deeper than 0.1 eV were 0.3 eV from measured ones on average, and anion vacancies' 0.5 eV."}}, "run_times": {"this_property": ["Our DFT code, r²SCAN single point (6 atoms, 64 k-points): 4 s on 4 vCPUs (AMD EPYC 9R45).", "Our DFT code, HSE06 single point with band energies (6 atoms, 135 k-points, bands at 1 k-point): 69 s on 16 vCPUs (Intel Xeon).", "Our DFT code, r²SCAN single point with band energies (6 atoms, 135 k-points, bands at 4 k-points): 13 s on 4 vCPUs (Intel Xeon).", "Our DFT code, r²SCAN DFPT Γ-point phonons, permittivity and Born charges with their ground state (6 atoms, 200 k-points, 1,372-point k-mesh for the density and further k-points of its own for the field's response): 49 s on 16 vCPUs (AMD EPYC).", "pydefect, finite-size charge corrections, 15 runs: 2 to 3 s each on 4 vCPUs, summing to 34 s.", "Its runs, timed or not, include those on the perfect crystal, and the semilocal search for the defect's structures."]}}